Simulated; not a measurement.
{"formula": "BaSrCl4", "space_group": "R-3m", "property": "refractive index and optical absorption", "method": {"name": "r²SCAN+rVV10 by independent particles, moved to HSE06's gap, without excitons, local fields, phonons or spin–orbit coupling", "program": "dft", "known_error": "In our tests on 54 crystals with direct gaps over 1.2 eV, it missed the refractive index measured below the gap by 3% on average, while Abbe numbers were about a quarter too high, and absorption near the edge was often only half the measured."}, "notes": ["The onsets rest on HSE06's gap, which is too narrow in such halides, and leave out excitons, which lower a real edge and so take back part of that error. In our tests on five, that gap lay from 1.5 eV under the measured edge of absorption to 0.3 above it.", "Coordinates of k are in the reciprocal axes of the conventional cell.", "The remaining notes are on the crystal's structure and ground state.", "The gap of a halide in r²SCAN+rVV10 is typically 25 to 35% too narrow, by our tests."], "values": {"refractive_index_at_long_wavelengths": 1.7, "electronic_permittivity": 2.88, "refractive_index_at_589_nm": 1.72, "birefringence_at_long_wavelengths": 0.001, "birefringence_at_589_nm": 0.001, "abbe_number": 49, "onset_of_direct_absorption_at_1_per_μm_eV": 7.11, "onset_above_band_gap_eV": 0.4, "onset_of_direct_absorption_at_10_per_μm_eV": 7.41, "direct_absorption_at_589_nm_per_μm": 0, "efficiency_of_an_ideal_solar_cell_0.5_μm_thick_by_direct_absorption_percent": 0.0}, "structure": {"cell": {"a": 5.043, "c": 24.612}, "sites": [["Ba", "3a", 0, 0, 0], ["Sr", "3b", 0, 0, 0.5], ["Cl", "6c", 0, 0, 0.1286], ["Cl", "6c", 0, 0, 0.3787]], "relaxed_in": "r²SCAN+rVV10", "starting_structure": "a calculated one from the Alexandria database"}, "ground_state": {"method": "r²SCAN+rVV10", "program": "dft", "energy_above_hull_meV_per_atom": 22, "magnetic_order": "none"}, "notes_on_the_results": {"notes": ["Every transition is moved up by 0.94 eV, which makes the least direct gap 6.77 eV, as in HSE06. The band gap in HSE06 is 6.71 eV, and without phonons nothing is absorbed between the two.", "The transition across r²SCAN+rVV10's least direct gap, at the zone-boundary point k = (0, 0.5, 1), is forbidden or nearly so: its Kane energy 2|p|²/m is under 0.01 eV. The first transition at that point whose mean Kane energy is 1 eV or more lies 1.63 eV higher.", "Direct absorption that is under 1 per μm, but can still matter in a thick piece, begins at the least direct gap of 6.77 eV.", "Up to 14 eV, the mean ε₂, smoothed by 0.1 eV, has peaks of 6.7 at 9.4 eV and 4.4 at 11.1 eV."]}, "run_times": {"this_property": ["HSE06 single point with band energies (6 atoms, 32 k-points, bands at 1 k-point): 6 s on 16 vCPUs (Intel Xeon).", "r²SCAN+rVV10 single point with independent-particle optics (6 atoms, 108 k-points, 69 bands, k·p interpolation between the k-points): 30 s on 4 vCPUs (Intel Xeon).", "r²SCAN+rVV10 single point with independent-particle optics (6 atoms, 108 k-points, 1 k-point for the optics, 31 empty bands): 14 s on 4 vCPUs (Intel Xeon).", "Together these used 4.5 vCPU-minutes."]}}